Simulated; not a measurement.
{"material": "amorphous Sb₃₆Ge₃₁Se₃₃", "family": "selector and phase-change alloys", "design": {"base": "Sb", "second": "Ge", "second_percent": 31, "third": "Se", "third_percent": 33, "fourth": null, "fourth_percent": 0}, "nominal_atomic_percent": {"Ge": 31.0, "Sb": 36.0, "Se": 33.0}, "method": "One cell of this glass, which learned potentials quenched from the melt and DFT then relaxed. One cell's values scatter about the glass's. The melts were cooled under a load, which was chosen to bring six trial glasses near their measured densities. So fast a quench leaves more disorder than a real glass has, and the composition may really crystallise or unmix. VASP then calculated the cells in r²SCAN+rVV10 at one k-point, without spin. A cell counts as relaxed if no force is over 0.15 eV/Å. A learned potential proposes how the ions follow a strain or a field, and directions in which it slides are pinned. That can leave one cell's modulus a fifth too high. The moduli are Voigt's averages, an upper bound. Neighbours are counted within 0.4 Å of the sum of their covalent radii but not across four-membered rings, and their means are over the atoms. The mean bond length averages each kind of bond's median. The formation energy is from the elements' crystals and molecules, whose runs had their own cutoff and k-meshes, with no correction. The electrons' responses are plain r²SCAN's. The spectrum is of independent electrons on a finer mesh, with the empty bands raised by HSE06's shift. Tauc's line is fitted where α is 100,000 to 400,000 per cm. The index is at 1550 nm, from that spectrum alone. The index leaves out the defects' absorption, below the Tauc gap or under 0.25 eV in r²SCAN. A nearly gapless cell's index can be a fifth from the others'.", "check_against_measurements": {"summary": "Against measurements on chalcogenide films and glasses, this method's mean error, and its root-mean-square error in a change, were: density 3% low and 4% (32 cases, and 1 with no value); Young's modulus 14% low and 20% (32 cases); index 7% high and 11% (18 cases); dielectric constant κ 4% high and 24% (8 cases, and 2 with no value); Tauc gap 22% low and 29% (27 cases). Over amorphous materials of all sorts, they were 1% high and 2% for 50 bond lengths, and 1% high and 13% for 53 coordination numbers. Between like materials the Tauc gap did no better than predicting no change. There were too few cases to judge dielectric constant κ. No formation energy or thermal conductivity was compared.", "properties": {"density": {"bar": "met", "least_change_taken_as_resolved": "10%"}, "Young's modulus": {"bar": "missed, with an error in a change of 20%, against a bar of 13% and 44% for predicting no change", "least_change_taken_as_resolved": "22%"}, "refractive index": {"bar": "missed, with an error in a change of 11%, against a bar of 3.5% and 22% for predicting no change", "least_change_taken_as_resolved": "13%"}, "mean bond length": {"bar": "missed, with an error in a change of 2.7% among films, against a bar of 2% and 22% for predicting no change", "least_change_taken_as_resolved": "4%"}, "mean coordination number": {"bar": "missed, with an error in a change of 13% (15% among films), against a bar of 10% and 69% for predicting no change", "least_change_taken_as_resolved": "17%"}}, "failed": {"Tauc gap, between like materials": "an error in a change of 29%, against a bar of 9% and 24% for predicting no change"}}, "atoms_in_the_cell": {"Ge": 31, "Sb": 36, "Se": 33}, "density_g_per_cm3": 5.274, "youngs_modulus_gpa": 27.294, "mean_coordination": 3.1, "mean_bond_length_angstrom": 2.633, "formation_energy_ev_per_atom": -0.019, "refractive_index": 4.64, "tauc_gap_ev": 0.325, "bulk_modulus_gpa": 21.772, "shear_modulus_gpa": 10.57, "hse06_gap_between_levels_at_gamma_ev": 0.664, "failures": ["It gave no response to a field. Its Born charges missed their sum rule by over 0.1 e an atom, as a stalled run's can, and it is left out."], "structure_from_the_learned_potential": {"cubic_cell_side_angstrom": 14.203, "positions_angstrom": {"Ge": [[7.533, 0.493, 12.348], [12.05, 6.198, 8.301], [6.283, 9.402, 11.856], [6.873, 1.075, 1.501], [1.636, 6.657, 9.109], [4.255, 9.338, 5.223], [8.999, 7.089, 13.888], [5.761, 6.88, 11.913], [11.711, 6.472, 2.304], [13.67, 13.079, 0.818], [3.527, 0.807, 2.549], [2.461, 0.649, 6.468], [12.508, 5.296, 4.3], [2.786, 12.443, 6.61], [1.358, 3.191, 12.021], [4.803, 11.997, 7.964], [2.116, 4.29, 8.296], [10.325, 13.91, 3.509], [0.609, 11.76, 10.1], [3.343, 8.386, 7.442], [10.87, 12.865, 12.115], [3.697, 3.892, 6.379], [9.517, 3.429, 4.752], [13.328, 6.632, 13.315], [8.51, 6.003, 9.385], [10.332, 8.752, 5.536], [2.749, 7.328, 13.815], [11.146, 6.42, 6.038], [12.08, 12.152, 4.057], [5.261, 6.877, 8.036], [6.781, 0.283, 10.047]], "Sb": [[1.742, 13.45, 11.915], [10.503, 0.795, 8.275], [6.753, 13.651, 4.781], [13.938, 1.595, 0.825], [8.596, 12.942, 8.99], [0.11, 5.331, 11.134], [12.959, 9.344, 13.578], [0.611, 5.585, 5.481], [3.48, 9.425, 1.124], [2.646, 8.238, 11.185], [4.727, 5.535, 13.986], [0.811, 8.336, 4.743], [10.509, 10.802, 7.242], [1.154, 0.834, 8.822], [13.739, 1.214, 12.117], [12.405, 3.882, 9.546], [9.074, 7.104, 2.622], [12.703, 12.535, 6.627], [14.117, 3.019, 7.433], [9.237, 2.885, 9.823], [2.569, 4.107, 3.931], [13.185, 8.694, 2.336], [0.806, 10.918, 7.505], [10.741, 9.941, 3.162], [11.502, 9.932, 9.753], [2.097, 3.678, 0.338], [8.938, 2.865, 0.799], [5.738, 7.67, 1.584], [9.191, 10.915, 11.17], [7.857, 7.724, 5.269], [1.377, 1.452, 4.112], [4.796, 13.104, 13.546], [3.121, 2.543, 10.085], [9.123, 0.929, 5.647], [10.058, 1.364, 12.27], [7.22, 11.589, 6.812]], "Se": [[7.319, 8.017, 8.526], [13.882, 7.677, 8.08], [4.197, 10.395, 12.874], [10.386, 9.067, 13.25], [2.392, 0.965, 0.378], [8.304, 4.473, 2.895], [1.136, 11.828, 13.866], [0.909, 6.259, 0.733], [0.377, 9.496, 11.096], [5.201, 2.486, 2.709], [12.478, 12.593, 10.171], [8.475, 12.409, 3.2], [11.84, 3.039, 4.435], [10.627, 7.204, 9.955], [6.457, 9.749, 4.226], [11.696, 5.231, 0.217], [9.22, 5.04, 6.492], [4.685, 13.389, 9.931], [10.735, 1.124, 1.53], [7.368, 12.59, 13.458], [4.596, 1.665, 6.696], [3.145, 7.799, 3.67], [7.304, 9.002, 14.157], [7.941, 5.823, 11.86], [14.192, 12.169, 2.976], [4.099, 10.002, 9.124], [6.741, 2.469, 9.205], [11.537, 12.097, 0.147], [5.716, 5.149, 6.415], [4.651, 12.918, 1.98], [4.712, 5.684, 10.095], [5.828, 1.721, 13.497], [3.25, 11.421, 4.519]]}}, "structure_relaxed_by_dft": {"cubic_cell_side_angstrom": 14.276, "positions_angstrom": {"Ge": [[7.553, 0.554, 12.386], [12.092, 6.202, 8.261], [6.24, 9.538, 11.753], [6.796, 0.927, 1.42], [1.802, 6.818, 8.929], [4.307, 9.343, 5.179], [9.051, 7.177, 13.831], [5.784, 6.985, 11.87], [11.639, 6.61, 2.307], [13.668, 13.313, 0.717], [3.565, 0.648, 2.646], [2.489, 0.565, 6.6], [12.43, 5.296, 4.22], [2.849, 12.422, 6.705], [1.428, 3.386, 12.067], [4.906, 11.89, 7.975], [2.089, 4.351, 8.309], [10.345, 14.035, 3.743], [0.642, 11.786, 10.307], [3.362, 8.343, 7.389], [10.935, 12.899, 12.145], [3.699, 3.879, 6.424], [9.19, 3.476, 4.439], [13.379, 6.652, 13.447], [8.509, 5.951, 9.378], [10.364, 8.776, 5.488], [2.752, 7.401, 13.903], [11.186, 6.456, 5.996], [12.131, 12.258, 4.083], [5.3, 6.864, 8.025], [6.794, 0.266, 10.074]], "Sb": [[1.778, 13.619, 12.011], [10.674, 0.494, 8.405], [6.977, 13.688, 5.183], [14.225, 1.805, 0.874], [8.623, 12.912, 9.159], [0.129, 5.537, 11.148], [13.028, 9.366, 13.858], [0.526, 5.371, 5.358], [3.436, 9.559, 1.132], [2.563, 8.187, 11.3], [4.844, 5.713, 14.063], [1.06, 8.161, 5.163], [10.606, 10.825, 7.189], [1.193, 0.871, 8.971], [13.895, 1.35, 12.274], [12.489, 3.933, 9.607], [8.996, 7.385, 2.455], [12.857, 12.535, 6.67], [14.184, 2.992, 7.5], [9.444, 2.728, 9.824], [2.592, 3.964, 3.924], [13.283, 8.73, 2.495], [0.842, 10.989, 7.699], [10.84, 10.049, 3.164], [11.488, 9.912, 9.794], [2.156, 3.835, 0.374], [8.86, 2.692, 0.93], [5.796, 7.911, 1.495], [9.217, 10.967, 11.286], [7.847, 7.765, 5.173], [1.375, 1.342, 4.191], [4.794, 13.065, 13.755], [3.164, 2.67, 10.112], [9.274, 1.053, 5.902], [10.131, 1.307, 12.383], [7.431, 11.471, 6.983]], "Se": [[7.314, 8.03, 8.62], [13.924, 7.757, 8.079], [4.163, 10.575, 12.986], [10.529, 9.076, 13.18], [2.546, 1.042, 0.447], [8.158, 4.864, 2.558], [1.154, 12.02, 13.962], [0.923, 6.285, 0.806], [0.351, 9.564, 11.298], [5.328, 2.232, 2.939], [12.586, 12.592, 10.274], [8.404, 12.716, 3.212], [11.679, 3.091, 4.427], [10.659, 7.2, 9.948], [6.48, 9.944, 4.249], [11.674, 5.322, 0.244], [9.179, 5.171, 6.256], [4.751, 13.345, 9.921], [10.81, 1.047, 1.757], [7.38, 12.712, 13.528], [4.591, 1.641, 6.747], [3.216, 7.729, 3.655], [7.338, 9.155, 14.012], [7.935, 5.798, 11.879], [14.18, 12.327, 2.886], [4.076, 9.944, 9.148], [6.925, 2.382, 9.053], [11.604, 12.101, 0.041], [5.753, 5.095, 6.441], [4.581, 12.749, 2.08], [4.699, 5.714, 10.092], [6.187, 2.153, 13.461], [2.977, 11.298, 4.597]]}}, "run_times": ["melt and quench on a learned NEP in LAMMPS, and an anneal on PET-MAD-S 1.6, 6 runs (100 atoms): 1,100 to 1,967 s each on 4 vCPUs (AMD EPYC).", "r²SCAN+rVV10 relaxation in VASP, 6 runs (100 atoms): 570 to 1,295 s each on 16 vCPUs (AMD EPYC, Intel Xeon).", "r²SCAN response to a field in VASP, 2 runs (100 atoms): 2,264 to 4,000 s each on 16 vCPUs (AMD EPYC, Intel Xeon).", "r²SCAN+rVV10 elastic constants in VASP, 6 runs (100 atoms): 574 to 1,342 s each on 16 vCPUs (AMD EPYC, Intel Xeon).", "HSE06 levels in VASP, 4 runs (100 atoms): 155 to 228 s each on 16 vCPUs (AMD EPYC).", "r²SCAN optical spectrum in VASP, 4 runs (100 atoms): 380 to 701 s each on 16 vCPUs (AMD EPYC, Intel Xeon).", "r²SCAN+rVV10 force constants in VASP (100 atoms): 498 s on 16 vCPUs (AMD EPYC).", "r²SCAN response to a field in VASP, with no result, 2 runs: 80 to 81 s each on 16 vCPUs (AMD EPYC, Intel Xeon)."]}